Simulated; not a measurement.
{"formula": "C26H32Cl2MnN4O2", "space_group": "P-1", "property": "Bader charges", "method": {"name": "r²SCAN+rVV10, with Bader's analysis of the density", "program": "our DFT code", "known_error": "In our tests on over 100 crystals, our DFT code's and VASP's mean charges of an element differed by 0.01 e in the median, and by about 0.3 e at most, in perchlorates, where our DFT code's match a calculation with all the electrons."}, "notes": ["Sites are numbered by element in the order of the structure's list, and are given only where an element's atoms differ by 0.05 e or more.", "A Bader charge is not an oxidation state: in a salt it's usually smaller, and in an alloy it also counts how the atoms share the space.", "Our own script averages the atoms' charges, and gives any maximum of the density on a bond between two like atoms of a non-metal or metalloid to those atoms.", "The remaining notes are on the crystal's structure and ground state.", "Without a U, the gap in r²SCAN+rVV10 of a compound with moments on an open d shell can be several times too narrow.", "r²SCAN+rVV10 can choose the wrong magnetic order, or give one to a crystal that really has none."], "caution": "The crystal's structure or ground state is in some doubt; see the notes after the results.", "structure": {"cell": {"a": 5.495, "b": 9.369, "c": 12.37, "alpha": 105.2, "beta": 91.65, "gamma": 100.6}, "sites": [["N", "2i", 0.1463, 0.7885, 0.0037], ["N", "2i", 0.1829, 0.281, 0.3163], ["H", "2i", -0.0007, 0.2367, 0.3143], ["H", "2i", 0.0422, 0.1041, 0.4495], ["H", "2i", 0.0943, 0.783, 0.081], ["H", "2i", 0.0666, 0.8346, 0.3464], ["H", "2i", 0.0945, 0.6083, 0.46], ["H", "2i", 0.2071, 0.3885, 0.31], ["H", "2i", 0.2334, 0.3969, 0.7042], ["H", "2i", 0.268, 0.1764, 0.1922], ["H", "2i", 0.3355, 0.8148, 0.009], ["H", "2i", 0.304, 0.3799, 0.0118], ["H", "2i", 0.3046, 0.0742, 0.6063], ["H", "2i", 0.3387, 0.8591, 0.2761], ["H", "2i", 0.3905, 0.6469, 0.84], ["H", "2i", 0.3522, 0.5794, 0.6161], ["H", "2i", 0.447, 0.068, 0.1354], ["H", "2i", 0.4631, 0.628, 0.1496], ["Mn", "1a", 0, 0, 0], ["C", "2i", 0.0536, 0.6487, 0.9225], ["C", "2i", 0.1131, 0.4471, 0.765], ["C", "2i", 0.1266, 0.6326, 0.233], ["C", "2i", 0.2024, 0.5871, 0.841], ["C", "2i", 0.1881, 0.4284, 0.0754], ["C", "2i", 0.2326, 0.1658, 0.469], ["C", "2i", 0.2241, 0.7831, 0.3167], ["C", "2i", 0.2762, 0.5671, 0.1525], ["C", "2i", 0.2839, 0.6723, 0.4794], ["C", "2i", 0.327, 0.2647, 0.4066], ["C", "2i", 0.3792, 0.1498, 0.5569], ["C", "2i", 0.3783, 0.7687, 0.4149], ["C", "2i", 0.4276, 0.6561, 0.5678], ["O", "2i", 0.3161, 0.1192, 0.1182], ["Cl", "2i", 0.2588, 0.0409, 0.8401]], "relaxed_in": "r²SCAN+rVV10", "starting_structure": "a measured one from the Crystallography Open Database"}, "values": {"mean_charges_e": {"N": -1.21, "H": 0.21, "Mn": 1.5, "C": 0.02, "O": -1.28, "Cl": -0.77}, "charges_of_unlike_sites_e": {"H1": 0.43, "H2": 0.04, "H3": 0.42, "H4": 0.03, "H5": 0.03, "H6": 0.42, "H7": 0.05, "H8": 0.62, "H9": 0.43, "H10": 0.06, "H11": 0.06, "H12": 0.04, "H13": 0.08, "H14": 0.04, "H15": 0.61, "H16": 0.06, "C1": 0.34, "C2": -0.07, "C3": -0.03, "C4": -0.04, "C5": -0.03, "C6": -0.03, "C7": 0.03, "C8": -0.06, "C9": -0.06, "C10": 0.37, "C11": -0.04, "C12": -0.01, "C13": -0.04}, "mean_basin_volumes_Å3": {"N": 13.8, "H": 5.2, "Mn": 10.7, "C": 10.2, "O": 17.1, "Cl": 35.1}}, "ground_state": {"method": "r²SCAN+rVV10", "program": "our DFT code", "energy_above_hull_meV_per_atom": 123, "magnetic_order": "ferromagnetic", "kind_of_order_is_decided_in_this_method": false}, "notes_on_the_results": {"notes": ["The remaining notes are on the crystal's structure and ground state.", "Its volume ends 7% smaller than in the measured structure from which it began. The calculation leaves out thermal and zero-point expansion.", "The magnetic order is undecided, since the lowest states are too close to rank with confidence."]}, "run_times": {"this_property": ["Our DFT code, r²SCAN+rVV10 single point with Bader charges (67 atoms, 96 k-points, spin-polarised): 2.4 min on 16 vCPUs (AMD EPYC)."]}}